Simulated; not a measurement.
{"formula": "Tl3Sr2NpS6", "space_group": "C2/m", "property": "refractive index and optical absorption", "method": {"name": "r²SCAN+rVV10 by independent particles, moved to HSE06's gap, without excitons, local fields, phonons or spin–orbit coupling", "program": "dft", "known_error": "We have no test on magnets, and in our tests on 54 other crystals with direct gaps over 1.2 eV, it missed the refractive index measured below the gap by 3% on average."}, "notes": ["In a magnet one shift for all transitions is crude, and those within an ion's own shell, which colour many such crystals, are missing. With Tl and Np, spin–orbit coupling could lower the edge by anything from almost nothing to about 1.2 eV, and no value from this spectrum is corrected for that. If p, d or f levels of Tl and Np form a band edge, spin–orbit coupling mixes them, which can brighten a weak or forbidden transition, though not one that parity forbids, and can shrink the spread between polarisations. r²SCAN+rVV10 misplaces the f levels of Np, so the transitions from or to them are unreliable.", "Spin–orbit coupling, which is left out, splits a partly filled f shell, and may change the gap and this spectrum markedly.", "The onsets share the error of HSE06's gap. We have no test on such magnets, and in our tests on four magnetic dioxides of actinides HSE06 missed the measured gap by 0.3 eV on average.", "The remaining notes are on the crystal's structure and ground state.", "A partly filled 5f shell has several states in r²SCAN, and a calculation can end in one that is up to 0.1 eV per atom above the lowest, with another gap and another ranking of the magnetic orders.", "The ground state's moments on neptunium are the spins alone, without the orbital moments that spin–orbit coupling brings. The real moments on neptunium, and their order, may be quite different, or they may vanish.", "r²SCAN puts the filled 5f levels of neptunium too high and the empty ones too low, so the real gap may be much wider than r²SCAN's.", "r²SCAN+rVV10 can choose the wrong magnetic order, or give one to a crystal that really has none."], "values": {"refractive_index_at_long_wavelengths": 2.64, "electronic_permittivity": 6.97, "refractive_index_at_589_nm": 3.2, "refractive_index_at_589_nm_by_polarisation": {"at 24° from a": 2.95, "along b": 3.28, "at 42° from c": 3.37}, "birefringence_at_long_wavelengths": 0.204, "birefringence_at_589_nm": 0.419, "abbe_number": null, "onset_of_direct_absorption_at_1_per_μm_eV": 1.56, "onset_above_band_gap_eV": 0.22, "onset_of_direct_absorption_at_10_per_μm_eV": 2.11, "direct_absorption_at_589_nm_per_μm": 9.4, "efficiency_of_an_ideal_solar_cell_0.5_μm_thick_by_direct_absorption_percent": 23.7}, "structure": {"cell": {"a": 7.288, "b": 12.475, "c": 7.667, "beta": 108.08}, "sites": [["Tl", "2a", 0, 0, 0], ["Tl", "4g", 0, 0.3315, 0], ["Sr", "4h", 0, 0.1646, 0.5], ["Np", "2d", 0, 0.5, 0.5], ["S", "4i", 0.2736, 0, 0.7203], ["S", "8j", 0.2157, 0.3526, 0.7042]], "relaxed_in": "r²SCAN+rVV10", "starting_structure": "a calculated one from the Alexandria database"}, "ground_state": {"method": "r²SCAN+rVV10", "program": "dft", "energy_above_hull_meV_per_atom": 43, "magnetic_order": "antiferromagnetic"}, "notes_on_the_results": {"notes": ["Every transition is moved up by 0.59 eV, which makes the least direct gap 1.44 eV, as in HSE06. The band gap in HSE06 is 1.34 eV, and without phonons nothing is absorbed between the two.", "The transition across r²SCAN+rVV10's least direct gap is forbidden or nearly so: its Kane energy 2|p|²/m is under 0.01 eV. The first transition at that point whose mean Kane energy is 1 eV or more lies 2.90 eV higher.", "Some polarisation reaches 1 per μm at 1.52 eV, and at 1.88 eV all of them do, a spread of 0.36 eV. The first polarisation lies nearly perpendicular to the ab plane and the last along b, 90° apart. In between, the strongest absorption falls back to 1.7 per μm, at 1.82 eV.", "Up to 8 eV, the mean ε₂, smoothed by 0.1 eV, has peaks of 3.7 at 2.9 eV and 9.7 at 5.4 eV.", "Light of 589 nm lies above the direct gap, so the index there is the real part of a complex one, which we haven't tested and which can change fast with the wavelength. The mean index doesn't rise from 656 nm to 486, where it is 3.02 and 2.92, so it has no Abbe number.", "Sunlight (AM1.5G) offers 35.1 mA/cm² above the band gap of 1.34 eV, of which a film 500 nm thick on a mirror, with no reflection at its front, absorbs 24.9 by direct transitions. With only the radiative loss of a perfect absorber with that gap, a film's efficiency would be 23.7%."]}, "run_times": {"this_property": ["HSE06 single point with band energies, 2 runs (24 atoms, 12 k-points, bands at 7 k-points, spin-polarised): 18 to 22 min each on 32 vCPUs (Intel Xeon).", "PBEsol+U single point, 2 runs (24 atoms, 4 k-points, spin-polarised): 25 s to 4.7 min each on 4 vCPUs (Intel Xeon).", "PBEsol+U search for the lowest filling of the orbitals (24 atoms, 4 k-points, spin-polarised, light settings): 6.1 min on 4 vCPUs (Intel Xeon).", "r²SCAN+rVV10 single point with independent-particle optics, 2 runs (24 atoms, 60 k-points, spin-polarised): 2.6 min (1 k-point for the optics, 81 empty bands) and 57 min (162 empty bands, k·p interpolation between the k-points) on 16 vCPUs.", "Together these used 38 vCPU-hours."]}}